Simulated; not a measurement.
{"formula": "La2Ni3Ga4Al", "space_group": "P-4m2", "property": "Bader charges", "method": {"name": "r²SCAN, with Bader's analysis of the density", "program": "our DFT code", "known_error": "In our tests on over 100 crystals, our DFT code's and VASP's mean charges of an element differed by 0.01 e in the median, and by about 0.3 e at most, in perchlorates, where our DFT code's match a calculation with all the electrons."}, "notes": ["Sites are numbered by element in the order of the structure's list, and are given only where an element's atoms differ by 0.05 e or more.", "A Bader charge is not an oxidation state: in a salt it's usually smaller, and in an alloy it also counts how the atoms share the space.", "Our own script averages the atoms' charges, and gives any maximum of the density on a bond between two like atoms of a non-metal or metalloid to those atoms.", "Electrons between the atoms, as in an electride, count as an atom's unless the density has a maximum there."], "values": {"mean_charges_e": {"La": 1.5, "Ni": -0.67, "Ga": -0.54, "Al": 1.2}, "charges_of_unlike_sites_e": {"Ni1": -0.56, "Ni2": -0.73, "Ga1": -0.09, "Ga2": -0.09, "Ga3": -1.0}, "mean_basin_volumes_Å3": {"La": 21.4, "Ni": 16.8, "Ga": 19.0, "Al": 11.2}}, "structure": {"cell": {"a": 4.172, "c": 10.358}, "sites": [["La", "2g", 0, 0.5, 0.2588], ["Ni", "1a", 0, 0, 0], ["Ni", "2g", 0, 0.5, 0.6237], ["Ga", "1c", 0.5, 0.5, 0.5], ["Ga", "1d", 0, 0, 0.5], ["Ga", "2g", 0, 0.5, 0.8591], ["Al", "1b", 0.5, 0.5, 0]], "relaxed_in": "r²SCAN", "starting_structure": "a calculated one from the Alexandria database"}, "ground_state": {"method": "r²SCAN", "program": "our DFT code", "energy_above_hull_meV_per_atom": 87, "magnetic_order": "none"}, "run_times": {"this_property": ["Our DFT code, r²SCAN single point with Bader charges (10 atoms, 486 k-points): 56 s on 4 vCPUs (AMD EPYC)."]}}